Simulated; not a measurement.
{"material": "Ba3Rh4Ge16", "space_group": "I4/mmm (139)", "method": "Plane-wave PAW DFT in our DFT code, on a perfect, fully ordered crystal, which may really be disordered, or stable only at another pressure or temperature. The main method, r²SCAN, relaxed it at 0 K within its space group, and searched its primitive cell for a lower electronic or magnetic state. Its Fermi surface is in r²SCAN, PBEsol, LAK (the meta-GGA of Lebeda, Aschebrock and Kümmel), HSE06 and r²SCAN with spin–orbit coupling, all from that structure and any moments, with no further search. Spin–orbit coupling is left out unless it's named. The interpolated bands were cut into sheets at a row of energies, for a thermal mean at 295 K, and Chambers's formula was summed over the electrons' semiclassical orbits on them, without magnetic breakdown. Except in any section on phonons, the scattering isn't calculated. Every state is assumed to have either the same mean free path λ or the same relaxation time, whose size then cancels from the weak-field Hall coefficient. In r²SCAN, PBEsol, LAK, HSE06 and r²SCAN with spin–orbit coupling the sheets are the program's coarser ones, since the run with the usual ones failed. The Hall tensors for assumed scattering in r²SCAN, PBEsol, LAK, HSE06 and r²SCAN with spin–orbit coupling, at 295 K, and any bands' parts of them, come instead from further runs, in which our own code summed the weak-field limit of Chambers's formula over the sheets' triangles, with no orbits. Those sheets were cut at the usual accuracy.", "definitions": "The Hall tensor R is that of E = (R B) × J, and is negative for electrons. Its mean is a third of its trace. The Hall density is 1/|eR|, from that mean, and counts the carriers only for a single round pocket. ρλ is the resistivity times an equal path, and its mean is that of the mean conductivity. The Hall mobility is the size of the mean R over the mean resistivity, so in an anisotropic metal it mixes directions. It's left out where the anisotropy is extreme, or puts it above the mobility for every choice of axes. The ballistic conductance is per area of the named plane. x lies along a, y in the plane of a and b, and z at right angles to both.", "tests": "Our tests, as shares of a Hall tensor's largest component (or of 0.5e-10 m³/C, if that is more), for assumed scattering: in the main method, finer meshes and sheets moved about 4,000 metals' tensors at 0 K by a median 0.3%, about one in 100 by over 10%, and the worst by 56%. Our own sum over the triangles stands in for the orbits where the usual sheets failed, where ρλ differs over tenfold between directions, or where the tensors at 0 and 295 K lie very far apart. In PBEsol, VASP with BoltzTraP2 repeated 131 cells of up to 8 atoms within a median 2.5% for equal paths and 5% for equal times, though a tenth were over about 20% off, and the worst 73%. The finer settings moved the mean transverse magnetoresistance at 100 T nm by a median 0.3% of itself and up to 20%, where it's over 0.001%. HSE06's k-mesh is twice as coarse as the others', and neither it nor the phonons' meshes were tested.", "lab_check": "Our Hall coefficients missed their lab check, which was fixed beforehand for equal paths. In 15 nonmagnetic compounds at room temperature, two of them silicides and none an aluminide, the main method's differed from the measured ones by a median 59%, with one sign wrong, and 5 of 14 elements' signs were wrong too. For equal times the compounds' differed by 57%, with no sign wrong. With the phonons' own scattering they differed by 39%, with no sign wrong, in the 14 that gave a value. Most of the measurements are of films or were read off figures, and three doubtful ones were left out. Other studies of three of our worst misses, which we looked for only afterwards, differ from those used by up to tenfold and lie nearer to ours, so these figures may overstate our errors up to twofold.", "doubts": ["Some of these results are doubtful; see the notes after them."], "with_the_phonons'_scattering": "Its phonons weren't calculated, so its stability is unchecked too.", "Hall_coefficient_at_295_K_for_assumed_scattering_1e-10_m3_C": {"r²SCAN": {"equal_mean_free_paths": {"field along a": 1.04, "field along c": 1.28, "mean": 1.12}, "equal_relaxation_times": {"field along a": 1.66, "field along c": 3.69, "mean": 2.34}}, "PBEsol": {"equal_mean_free_paths": {"field along a": -2.05, "field along c": 1.61, "mean": -0.829}, "equal_relaxation_times": {"field along a": -1.96, "field along c": 4.98, "mean": 0.355}}, "LAK": {"equal_mean_free_paths": {"field along a": 1.36, "field along c": 0.393, "mean": 1.04}, "equal_relaxation_times": {"field along a": 2.38, "field along c": 2.25, "mean": 2.34}}, "HSE06": {"equal_mean_free_paths": {"field along a": 2.21, "field along c": 2.29, "mean": 2.23}, "equal_relaxation_times": {"field along a": 3.54, "field along c": 3.26, "mean": 3.44}}, "r²SCAN with spin–orbit coupling": {"equal_mean_free_paths": {"field along a": 1.17, "field along c": 1.13, "mean": 1.16}, "equal_relaxation_times": {"field along a": 2.75, "field along c": 3.27, "mean": 2.92}}}, "its_mean_for_equal_paths": {"sign": "The methods disagree on its sign.", "range_across_methods_1e-10_m3_C": 3.06, "as_percent_of_their_mean_size": 240.0, "equal_times_give_the_opposite_sign_in": ["PBEsol"]}, "from_that_mean": {"r²SCAN": {"sign": "as of holes", "Hall_density_1e22_per_cm3": 5.58, "Hall_density_per_atom": 1.16, "Hall_mobility_for_each_nm_of_path_cm2_V_s": 0.51}, "LAK": {"sign": "as of holes", "Hall_density_1e22_per_cm3": 6.02, "Hall_density_per_atom": 1.25, "Hall_mobility_for_each_nm_of_path_cm2_V_s": 0.483}, "HSE06": {"sign": "as of holes", "Hall_density_1e22_per_cm3": 2.79, "Hall_density_per_atom": 0.581, "Hall_mobility_for_each_nm_of_path_cm2_V_s": 1.06}, "r²SCAN with spin–orbit coupling": {"sign": "as of holes", "Hall_density_1e22_per_cm3": 5.39, "Hall_density_per_atom": 1.12, "Hall_mobility_for_each_nm_of_path_cm2_V_s": 0.494}}, "by_band_in_r²SCAN_for_equal_paths": {"about": "The bands near the Fermi level, upwards in energy, but for those with next to no part. Two that a screw axis sticks together on a face of the zone count as one.", "bands": [{"percent_of_the_conductivity": 4.5, "part_of_the_mean_Hall_coefficient_1e-10_m3_C": 1.56}, {"percent_of_the_conductivity": 49.1, "part_of_the_mean_Hall_coefficient_1e-10_m3_C": 8.8}, {"percent_of_the_conductivity": 29.3, "part_of_the_mean_Hall_coefficient_1e-10_m3_C": -4.85}, {"percent_of_the_conductivity": 16.5, "part_of_the_mean_Hall_coefficient_1e-10_m3_C": -3.92}, {"percent_of_the_conductivity": 0.7, "part_of_the_mean_Hall_coefficient_1e-10_m3_C": -0.467}]}, "magnetoresistance": {"about": "The rise of the resistivity in a field, in % and to no finer than 0.001, for equal paths. It depends only on the field times the path. A mean is over fields and currents along x, y and z. These values have no lab check.", "transverse_mean": {"r²SCAN": {"100 T nm": 8.0, "1000 T nm": 160.0}, "PBEsol": {"100 T nm": 8.4, "1000 T nm": 170.0}, "LAK": {"100 T nm": 7.7, "1000 T nm": 150.0}, "HSE06": {"100 T nm": 7.7, "1000 T nm": 150.0}, "r²SCAN with spin–orbit coupling": {"100 T nm": 7.5, "1000 T nm": 160.0}}, "longitudinal_mean": {"r²SCAN": {"100 T nm": 3.3, "1000 T nm": 37.0}, "PBEsol": {"100 T nm": 3.5, "1000 T nm": 39.0}, "LAK": {"100 T nm": 3.2, "1000 T nm": 35.0}, "HSE06": {"100 T nm": 3.1, "1000 T nm": 36.0}, "r²SCAN with spin–orbit coupling": {"100 T nm": 2.9, "1000 T nm": 35.0}}, "in_r²SCAN_at_100_T_nm": {"field along x": {"current along x": 2.6, "current along y": 4.8, "current along z": 12.0}, "field along y": {"current along x": 4.8, "current along y": 2.6, "current along z": 12.0}, "field along z": {"current along x": 7.6, "current along y": 7.6, "current along z": 4.7}}}, "Fermi_surface": {"r²SCAN": {"rho_lambda_1e-16_ohm_m2": {"along a": 18.9, "along c": 32.5, "mean": 21.9}, "mean_speed_1e5_m_s": 4.29, "ballistic_conductance_1e15_S_m2": {"(001)": 0.252, "(100)": 0.376, "(110)": 0.369, "(101)": 0.369, "(111)": 0.366}}, "PBEsol": {"rho_lambda_1e-16_ohm_m2": {"along a": 18.6, "along c": 34.2, "mean": 22.0}, "mean_speed_1e5_m_s": 4.19, "ballistic_conductance_1e15_S_m2": {"(001)": 0.244, "(100)": 0.38, "(110)": 0.372, "(101)": 0.372, "(111)": 0.369}}, "LAK": {"rho_lambda_1e-16_ohm_m2": {"along a": 18.4, "along c": 31.9, "mean": 21.5}, "mean_speed_1e5_m_s": 4.42, "ballistic_conductance_1e15_S_m2": {"(001)": 0.256, "(100)": 0.383, "(110)": 0.379, "(101)": 0.376, "(111)": 0.376}}, "HSE06": {"rho_lambda_1e-16_ohm_m2": {"along a": 18.3, "along c": 30.3, "mean": 21.1}, "mean_speed_1e5_m_s": 5.04, "ballistic_conductance_1e15_S_m2": {"(001)": 0.264, "(100)": 0.384, "(110)": 0.383, "(101)": 0.379, "(111)": 0.38}}, "r²SCAN with spin–orbit coupling": {"rho_lambda_1e-16_ohm_m2": {"along a": 19.9, "along c": 36.6, "mean": 23.5}, "mean_speed_1e5_m_s": 4.02, "ballistic_conductance_1e15_S_m2": {"(001)": 0.229, "(100)": 0.355, "(110)": 0.348, "(101)": 0.347, "(111)": 0.345}}}, "at_0_K": {"Hall_coefficient_1e-10_m3_C": {"r²SCAN": {"equal_mean_free_paths": {"field along a": -4.49, "field along c": 0.311, "mean": -2.89}, "equal_relaxation_times": {"field along a": -1.66, "field along c": 2.4, "mean": -0.304}}}, "largest_change_of_a_component_with_finer_meshes_and_sheets_in_r²SCAN": {"equal_mean_free_paths": {"1e-10_m3_C": 0.028, "percent_of_the_largest_component": 0.6}, "equal_relaxation_times": {"1e-10_m3_C": 0.017, "percent_of_the_largest_component": 0.7}}}, "copper_calculated_likewise": {"Hall_coefficient_at_295_K_1e-10_m3_C": {"with_the_phonons'_scattering": {"r²SCAN": -0.399, "PBEsol": -0.389, "RPBE": -0.477}, "equal_mean_free_paths": {"r²SCAN": -0.357, "PBEsol": -0.358, "LAK": -0.35, "HSE06": -0.375}, "equal_relaxation_times": {"r²SCAN": -0.452, "PBEsol": -0.453, "LAK": -0.444, "HSE06": -0.472}}, "transverse_magnetoresistance_at_100_T_nm_percent": {"r²SCAN": 0.027, "PBEsol": 0.027, "LAK": 0.027, "HSE06": 0.028}}, "structure_in_r²SCAN": {"conventional_cell": {"lengths_A": [6.5683, 6.5683, 22.1822], "angles_deg": [90.0, 90.0, 90.0]}, "primitive_vectors_A": [[-3.2842, 3.2842, 11.0911], [3.2842, -3.2842, 11.0911], [3.2842, 3.2842, -11.0911]], "fractional_sites": [["Ba", 0.0, 0.0, 0.0], ["Ba", 0.75, 0.25, 0.5], ["Ba", 0.25, 0.75, 0.5], ["Rh", 0.5888, 0.0888, 0.5], ["Rh", 0.0888, 0.5888, 0.5], ["Rh", 0.4112, 0.9112, 0.5], ["Rh", 0.9112, 0.4112, 0.5], ["Ge", 0.1968, 0.1968, 0.0], ["Ge", 0.8032, 0.8032, 0.0], ["Ge", 0.3102, 0.3102, 0.0], ["Ge", 0.6898, 0.6898, 0.0], ["Ge", 0.5, 0.2276, 0.7276], ["Ge", 0.5, 0.7724, 0.2724], ["Ge", 0.2276, 0.5, 0.7276], ["Ge", 0.7724, 0.5, 0.2724], ["Ge", 0.3726, 0.3726, 0.4859], ["Ge", 0.8867, 0.8867, 0.5141], ["Ge", 0.3726, 0.8867, 0.0], ["Ge", 0.8867, 0.3726, 0.0], ["Ge", 0.1133, 0.6274, 0.0], ["Ge", 0.6274, 0.1133, 0.0], ["Ge", 0.1133, 0.1133, 0.4859], ["Ge", 0.6274, 0.6274, 0.5141]]}, "notes_on_the_results": {"doubts": ["In HSE06 the program warned of a possible lower state, with a gap or unpaired spins, though true metals can get that warning too. None was searched for.", "In r²SCAN its bands' parts of the mean Hall coefficient for equal paths nearly cancel, so unequal scattering could change even its sign.", "In r²SCAN, PBEsol, LAK and r²SCAN with spin–orbit coupling the Hall tensor's terms change sharply with energy, which our row of energies may not resolve, so at 295 K it may be 10% off or more."]}, "run_times": ["relaxation of the crystal in our DFT code, with no result as it ran out of memory: 1,731 s on 32 vCPUs (Intel Xeon).", "r²SCAN relaxation of the crystal, with a search for lower electronic states, in our DFT code (23 atoms): 135 s on one H100.", "r²SCAN Fermi sheets at 295 K, with their orbits in a magnetic field, in our DFT code, in which at least one calculation stopped for want of memory: 564 s on 16 vCPUs (Intel Xeon).", "r²SCAN Fermi sheets at 295 K, with their orbits in a magnetic field, in our DFT code (23 atoms): 299 s on 16 vCPUs (Intel Xeon).", "r²SCAN Fermi sheets at 0 K, with their orbits in a magnetic field, in our DFT code, 2 runs (23 atoms): 165 to 951 s each on 16 vCPUs (Intel Xeon).", "PBEsol Fermi sheets at 295 K, with their orbits in a magnetic field, in our DFT code, in which at least one calculation stopped for want of memory: 539 s on 16 vCPUs (Intel Xeon).", "PBEsol Fermi sheets at 295 K, with their orbits in a magnetic field, in our DFT code (23 atoms): 350 s on 16 vCPUs (Intel Xeon).", "LAK Fermi sheets at 295 K, with their orbits in a magnetic field, in our DFT code, in which at least one calculation stopped for want of memory: 452 s on 16 vCPUs (Intel Xeon).", "LAK Fermi sheets at 295 K, with their orbits in a magnetic field, in our DFT code (23 atoms): 225 s on 16 vCPUs (Intel Xeon).", "HSE06 Fermi sheets at 295 K, with their orbits in a magnetic field, in our DFT code, in which at least one calculation stopped for want of memory: 1,389 s on 16 vCPUs (Intel Xeon).", "HSE06 Fermi sheets at 295 K, with their orbits in a magnetic field, in our DFT code (23 atoms): 308 s on 16 vCPUs (AMD EPYC).", "r²SCAN with spin–orbit coupling Fermi sheets at 295 K, with their orbits in a magnetic field, in our DFT code, in which at least one calculation stopped for want of memory, 2 runs: 326 to 1,211 s each on 16 vCPUs (Intel Xeon).", "r²SCAN with spin–orbit coupling Fermi sheets at 295 K, with their orbits in a magnetic field, in our DFT code (23 atoms): 250 s on 32 vCPUs (Intel Xeon).", "r²SCAN Fermi sheets at 295 K, for the sum over their triangles, in our DFT code, in which at least one calculation stopped for want of memory: 229 s on 16 vCPUs (AMD EPYC).", "r²SCAN Fermi sheets at 295 K, for the sum over their triangles, in our DFT code (23 atoms): 1,517 s on 32 vCPUs (Intel Xeon).", "PBEsol Fermi sheets at 295 K, for the sum over their triangles, in our DFT code, in which at least one calculation stopped for want of memory: 540 s on 16 vCPUs (Intel Xeon).", "PBEsol Fermi sheets at 295 K, for the sum over their triangles, in our DFT code (23 atoms): 657 s on 32 vCPUs (AMD EPYC).", "LAK Fermi sheets at 295 K, for the sum over their triangles, in our DFT code, in which at least one calculation stopped for want of memory: 174 s on 16 vCPUs (AMD EPYC).", "LAK Fermi sheets at 295 K, for the sum over their triangles, in our DFT code (23 atoms): 813 s on 32 vCPUs (AMD EPYC).", "HSE06 Fermi sheets at 295 K, for the sum over their triangles, in our DFT code, in which at least one calculation stopped for want of memory: 443 s on 16 vCPUs (AMD EPYC).", "HSE06 Fermi sheets at 295 K, for the sum over their triangles, in our DFT code (23 atoms): 1,886 s on 32 vCPUs (AMD EPYC).", "r²SCAN with spin–orbit coupling Fermi sheets at 295 K, for the sum over their triangles, in our DFT code, in which at least one calculation stopped for want of memory: 241 s on 16 vCPUs (AMD EPYC).", "r²SCAN with spin–orbit coupling Fermi sheets at 295 K, for the sum over their triangles, in our DFT code, in which at least one calculation stopped for want of memory: 530 s on 32 vCPUs (AMD EPYC).", "r²SCAN with spin–orbit coupling Fermi sheets at 295 K, for the sum over their triangles, in our DFT code (23 atoms): 3,018 s on 32 vCPUs (AMD EPYC)."]}